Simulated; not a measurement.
{"series": "Trapped holes in amorphous InGaZnO₄", "what_changes": "its density, by the room that its melt was given", "about": "These values are gathered from the members' own records, and the series may have further members that aren't given here. A pair of members is compared in the methods that have both. The methods disagree on it if two put it in opposite orders, each by more than any stated margin, and it's otherwise too close to tell if one is within that margin. Signs are counted likewise. A percentage is null where the mean size is within the margin. Agreement between methods doesn't show that they're right.", "quantities": [{"quantity": "the mean over sites of the level (+2/0) from the conduction edge, in eV", "methods_and_checks": ["Plane-wave PAW DFT in our DFT code, in periodic amorphous cells of about 72 metal atoms that a learned potential quenched and r²SCAN relaxed. r²SCAN found the structures, and the hybrids are single points there. DD-PBE0 has 1/ε∞ of exact exchange, and HISS is a double range-separated hybrid. Each site is an O that was chosen for having the largest share of its cell's highest filled level in r²SCAN. \"HSE06, relaxed\" is no single point, but has each structure converged again in HSE06. At each charge DFT relaxed starting structures about the site. Where a first round of those gave a form of the wanted sort, with an even number of electrons, a learned potential proposed more. The lowest form of that sort was taken, which needn't be the lowest in the cell. Where hops were searched, it then settled, step by step, into any lower minimum that it reaches with its charge kept, either over less than 0.2 eV or, if that minimum is no hop away, by a way no higher than its lowest hop. The film wasn't annealed about it. No atom comes or goes, and charge 0 is the perfect film. At +2 two O are bonded, as a peroxide. The first starts lay within about 3.5 Å of the chosen O, and were followed wherever they relaxed to. At +1 one hole is trapped, within 4.2 Å of the chosen O, and may lie on other atoms. A single hole counts as trapped if two atoms have at least 0.45 of its spin in r²SCAN, by Hirshfeld's moments. r²SCAN tends to spread a hole, and to distort the film too little about it. It may find none where a hybrid would, and the hybrids' single points may bind one too weakly. That, or a missed form, would make the correlation energy U too low. So a hole was also relaxed in HSE06 directly, with the metals pushed back from one O near the defect, and the spin set there. It began from r²SCAN's lowest minimum, or from the form with no hole, and r²SCAN's starts may include its result. In \"HSE06, relaxed\", levels and comparisons between sites take the lower of the two forms, unless that hole went over 4.2 Å away. Where it's over 0.1 eV the lower, those comparisons leave out the other methods' values that involve this charge, as a film's means always do. They leave out those values in every method where HSE06's hole didn't stay at the defect, and r²SCAN's lies over 0.2 eV above one that spread or went elsewhere. A formation energy has the Fermi level at the same method's conduction edge and has Kumagai and Oba's correction for a charge's images. A level (q/q′) is the Fermi level at which those charges' lowest forms tie. Unless they say otherwise, levels are counted from the same method's conduction edge in the perfect cell, with its atoms at rest, so a positive one is in the band. The valence edge is that cell's highest filled level, and a level under it means that the holes would rather be in the band. Two charges' forms may lie at different places, and what is calculated from both then includes the energy of that move. A site that has no such form, as one that traps nothing, has no value. Two sites that lead to one form count once. The methods share their sites, so they can agree on a difference that is only the sites' scatter. At 30 sites of ten such defects in three compositions, r²SCAN's search was repeated with up to twice the starts and other random shakes. Of their 55 forms, 51 kept their energy within 0.05 eV. The other four differed by 0.3 to 0.5 eV (20 to 35% of r²SCAN's mean gap), two each way, so a search can miss a lower form. In cells four times as large, relaxed again in r²SCAN at the lower cutoff and with no new search, 55 formation energies moved by 0.13 eV, and 39 levels by 0.12 (root mean squares; both about 9% of that gap). Those of charged added O, of two holes and of two trapped electrons moved by up to 0.5. One lone hole spread further there. At the same structures, 16 r²SCAN levels differed in VASP by 0.04 eV, and 47 formation energies by 0.08 (root mean squares; 3 and 6% of that gap). From each method's conduction edge, 27 two-electron levels of added O, and of N, F or Cl in an O's place, lay on average 0.60 eV higher in r²SCAN than in the RPA with G₀W₀'s edge, and 0.42 higher in HSE06 (20 and 14% of G₀W₀'s gap). DD-PBE0's and HISS's differed from the RPA's by 2 and 4% of it (root mean squares). No energy or level of this defect in an amorphous film was compared with a measurement, so those and their trends with composition are unchecked. We found no sound measured energy of a peroxide of In, Ga or Zn. In crystals, the enthalpies of making Li₂O₂, SrO₂ and BaO₂ from their metals' oxides and O₂ were compared with measured ones, at 298 K and with r²SCAN's harmonic modes. HSE06's were too high by 0.29 eV for each added O (a root mean square; 49% of their size), which misses our bar of 0.2 eV, DD-PBE0's by 49%, HISS's by 41% and r²SCAN's by 27%. HSE06's changes between metals were off by 17% of the measured changes, within our bar of 50%. In crystalline β-Ga₂O₃ a spin resonance is put down to a hole that traps itself on one O, though that is disputed. r²SCAN's search found none there, which is a miss. HSE06's direct relaxation was added after that, and so doesn't count, but traps one, with its level 0.14 eV (3% of the gap) over the valence edge. HSE06's gap of amorphous InGaZnO₄ is 21% under measured ones, and DD-PBE0's and HISS's are 8 to 9% over."], "members": [{"member": "5.84 g/cm³, cooled at 10 K/ps", "note": "Over 8 of 8 sites, with a standard error of about 0.06.", "r²SCAN": -1.5, "HSE06": -1.69, "DD-PBE0": -2.1, "HISS": -2.15, "HSE06, relaxed": -1.71}, {"member": "5.53 g/cm³, cooled at 10 K/ps", "note": "Over 8 of 8 sites, with a standard error of about 0.08.", "r²SCAN": -1.55, "HSE06": -1.75, "DD-PBE0": -2.24, "HISS": -2.24, "HSE06, relaxed": -1.78}, {"member": "5.24 g/cm³, cooled at 10 K/ps", "note": "Over 8 of 8 sites, with a standard error of about 0.07.", "r²SCAN": -1.65, "HSE06": -1.86, "DD-PBE0": -2.41, "HISS": -2.33, "HSE06, relaxed": -1.89}, {"member": "4.75 g/cm³, cooled at 10 K/ps", "note": "Over 7 of 8 sites, with a standard error of about 0.04.", "r²SCAN": -1.74, "HSE06": -1.92, "DD-PBE0": -2.56, "HISS": -2.31, "HSE06, relaxed": -1.94}], "agreement": {"margin": 0.12, "all methods": {"on_each_member's_sign": {"agree": 4, "disagree": 0}, "on_each_pair's_order": {"agree": 2, "disagree": 0, "too_close_to_tell": 4}}, "HSE06 against r²SCAN": {"on_each_member's_sign": {"agree": 4, "disagree": 0}, "on_each_pair's_order": {"agree": 3, "disagree": 0, "too_close_to_tell": 3}, "mean_difference": -0.195, "mean_absolute_difference_as_percent_of_the_mean_size": 12.1, "mean_absolute_difference_in_changes_between_members_as_percent_of_their_mean_size": 12.2}, "DD-PBE0 against r²SCAN": {"on_each_member's_sign": {"agree": 4, "disagree": 0}, "on_each_pair's_order": {"agree": 3, "disagree": 0, "too_close_to_tell": 3}, "mean_difference": -0.718, "mean_absolute_difference_as_percent_of_the_mean_size": 44.6, "mean_absolute_difference_in_changes_between_members_as_percent_of_their_mean_size": 89.0}, "HISS against r²SCAN": {"on_each_member's_sign": {"agree": 4, "disagree": 0}, "on_each_pair's_order": {"agree": 2, "disagree": 0, "too_close_to_tell": 4}, "mean_difference": -0.648, "mean_absolute_difference_as_percent_of_the_mean_size": 40.2, "mean_absolute_difference_in_changes_between_members_as_percent_of_their_mean_size": 47.6}, "HSE06, relaxed against r²SCAN": {"on_each_member's_sign": {"agree": 4, "disagree": 0}, "on_each_pair's_order": {"agree": 3, "disagree": 0, "too_close_to_tell": 3}, "mean_difference": -0.22, "mean_absolute_difference_as_percent_of_the_mean_size": 13.7, "mean_absolute_difference_in_changes_between_members_as_percent_of_their_mean_size": 17.1}}}, {"quantity": "the mean over sites of the level (+2/+1) from the conduction edge, in eV", "methods_and_checks": ["Plane-wave PAW DFT in our DFT code, in periodic amorphous cells of about 72 metal atoms that a learned potential quenched and r²SCAN relaxed. r²SCAN found the structures, and the hybrids are single points there. DD-PBE0 has 1/ε∞ of exact exchange, and HISS is a double range-separated hybrid. Each site is an O that was chosen for having the largest share of its cell's highest filled level in r²SCAN. \"HSE06, relaxed\" is no single point, but has each structure converged again in HSE06. At each charge DFT relaxed starting structures about the site. Where a first round of those gave a form of the wanted sort, with an even number of electrons, a learned potential proposed more. The lowest form of that sort was taken, which needn't be the lowest in the cell. Where hops were searched, it then settled, step by step, into any lower minimum that it reaches with its charge kept, either over less than 0.2 eV or, if that minimum is no hop away, by a way no higher than its lowest hop. The film wasn't annealed about it. No atom comes or goes, and charge 0 is the perfect film. At +2 two O are bonded, as a peroxide. The first starts lay within about 3.5 Å of the chosen O, and were followed wherever they relaxed to. At +1 one hole is trapped, within 4.2 Å of the chosen O, and may lie on other atoms. A single hole counts as trapped if two atoms have at least 0.45 of its spin in r²SCAN, by Hirshfeld's moments. r²SCAN tends to spread a hole, and to distort the film too little about it. It may find none where a hybrid would, and the hybrids' single points may bind one too weakly. That, or a missed form, would make the correlation energy U too low. So a hole was also relaxed in HSE06 directly, with the metals pushed back from one O near the defect, and the spin set there. It began from r²SCAN's lowest minimum, or from the form with no hole, and r²SCAN's starts may include its result. In \"HSE06, relaxed\", levels and comparisons between sites take the lower of the two forms, unless that hole went over 4.2 Å away. Where it's over 0.1 eV the lower, those comparisons leave out the other methods' values that involve this charge, as a film's means always do. They leave out those values in every method where HSE06's hole didn't stay at the defect, and r²SCAN's lies over 0.2 eV above one that spread or went elsewhere. A formation energy has the Fermi level at the same method's conduction edge and has Kumagai and Oba's correction for a charge's images. A level (q/q′) is the Fermi level at which those charges' lowest forms tie. Unless they say otherwise, levels are counted from the same method's conduction edge in the perfect cell, with its atoms at rest, so a positive one is in the band. The valence edge is that cell's highest filled level, and a level under it means that the holes would rather be in the band. Two charges' forms may lie at different places, and what is calculated from both then includes the energy of that move. A site that has no such form, as one that traps nothing, has no value. Two sites that lead to one form count once. The methods share their sites, so they can agree on a difference that is only the sites' scatter. At 30 sites of ten such defects in three compositions, r²SCAN's search was repeated with up to twice the starts and other random shakes. Of their 55 forms, 51 kept their energy within 0.05 eV. The other four differed by 0.3 to 0.5 eV (20 to 35% of r²SCAN's mean gap), two each way, so a search can miss a lower form. In cells four times as large, relaxed again in r²SCAN at the lower cutoff and with no new search, 55 formation energies moved by 0.13 eV, and 39 levels by 0.12 (root mean squares; both about 9% of that gap). Those of charged added O, of two holes and of two trapped electrons moved by up to 0.5. One lone hole spread further there. At the same structures, 16 r²SCAN levels differed in VASP by 0.04 eV, and 47 formation energies by 0.08 (root mean squares; 3 and 6% of that gap). From each method's conduction edge, 27 two-electron levels of added O, and of N, F or Cl in an O's place, lay on average 0.60 eV higher in r²SCAN than in the RPA with G₀W₀'s edge, and 0.42 higher in HSE06 (20 and 14% of G₀W₀'s gap). DD-PBE0's and HISS's differed from the RPA's by 2 and 4% of it (root mean squares). No energy or level of this defect in an amorphous film was compared with a measurement, so those and their trends with composition are unchecked. We found no sound measured energy of a peroxide of In, Ga or Zn. In crystals, the enthalpies of making Li₂O₂, SrO₂ and BaO₂ from their metals' oxides and O₂ were compared with measured ones, at 298 K and with r²SCAN's harmonic modes. HSE06's were too high by 0.29 eV for each added O (a root mean square; 49% of their size), which misses our bar of 0.2 eV, DD-PBE0's by 49%, HISS's by 41% and r²SCAN's by 27%. HSE06's changes between metals were off by 17% of the measured changes, within our bar of 50%. In crystalline β-Ga₂O₃ a spin resonance is put down to a hole that traps itself on one O, though that is disputed. r²SCAN's search found none there, which is a miss. HSE06's direct relaxation was added after that, and so doesn't count, but traps one, with its level 0.14 eV (3% of the gap) over the valence edge. HSE06's gap of amorphous InGaZnO₄ is 21% under measured ones, and DD-PBE0's and HISS's are 8 to 9% over."], "members": [{"member": "5.84 g/cm³, cooled at 10 K/ps", "note": "Over 8 of 8 sites, with a standard error of about 0.07.", "HSE06, relaxed": -1.4}, {"member": "5.53 g/cm³, cooled at 10 K/ps", "note": "Over 8 of 8 sites, with a standard error of about 0.19.", "HSE06, relaxed": -1.44}, {"member": "5.24 g/cm³, cooled at 10 K/ps", "note": "Over 8 of 8 sites, with a standard error of about 0.12.", "HSE06, relaxed": -1.52}, {"member": "4.75 g/cm³, cooled at 10 K/ps", "note": "Over 7 of 8 sites, with a standard error of about 0.12.", "HSE06, relaxed": -1.68}]}, {"quantity": "the mean over sites of the level (+1/0) from the conduction edge, in eV", "methods_and_checks": ["Plane-wave PAW DFT in our DFT code, in periodic amorphous cells of about 72 metal atoms that a learned potential quenched and r²SCAN relaxed. r²SCAN found the structures, and the hybrids are single points there. DD-PBE0 has 1/ε∞ of exact exchange, and HISS is a double range-separated hybrid. Each site is an O that was chosen for having the largest share of its cell's highest filled level in r²SCAN. \"HSE06, relaxed\" is no single point, but has each structure converged again in HSE06. At each charge DFT relaxed starting structures about the site. Where a first round of those gave a form of the wanted sort, with an even number of electrons, a learned potential proposed more. The lowest form of that sort was taken, which needn't be the lowest in the cell. Where hops were searched, it then settled, step by step, into any lower minimum that it reaches with its charge kept, either over less than 0.2 eV or, if that minimum is no hop away, by a way no higher than its lowest hop. The film wasn't annealed about it. No atom comes or goes, and charge 0 is the perfect film. At +2 two O are bonded, as a peroxide. The first starts lay within about 3.5 Å of the chosen O, and were followed wherever they relaxed to. At +1 one hole is trapped, within 4.2 Å of the chosen O, and may lie on other atoms. A single hole counts as trapped if two atoms have at least 0.45 of its spin in r²SCAN, by Hirshfeld's moments. r²SCAN tends to spread a hole, and to distort the film too little about it. It may find none where a hybrid would, and the hybrids' single points may bind one too weakly. That, or a missed form, would make the correlation energy U too low. So a hole was also relaxed in HSE06 directly, with the metals pushed back from one O near the defect, and the spin set there. It began from r²SCAN's lowest minimum, or from the form with no hole, and r²SCAN's starts may include its result. In \"HSE06, relaxed\", levels and comparisons between sites take the lower of the two forms, unless that hole went over 4.2 Å away. Where it's over 0.1 eV the lower, those comparisons leave out the other methods' values that involve this charge, as a film's means always do. They leave out those values in every method where HSE06's hole didn't stay at the defect, and r²SCAN's lies over 0.2 eV above one that spread or went elsewhere. A formation energy has the Fermi level at the same method's conduction edge and has Kumagai and Oba's correction for a charge's images. A level (q/q′) is the Fermi level at which those charges' lowest forms tie. Unless they say otherwise, levels are counted from the same method's conduction edge in the perfect cell, with its atoms at rest, so a positive one is in the band. The valence edge is that cell's highest filled level, and a level under it means that the holes would rather be in the band. Two charges' forms may lie at different places, and what is calculated from both then includes the energy of that move. A site that has no such form, as one that traps nothing, has no value. Two sites that lead to one form count once. The methods share their sites, so they can agree on a difference that is only the sites' scatter. At 30 sites of ten such defects in three compositions, r²SCAN's search was repeated with up to twice the starts and other random shakes. Of their 55 forms, 51 kept their energy within 0.05 eV. The other four differed by 0.3 to 0.5 eV (20 to 35% of r²SCAN's mean gap), two each way, so a search can miss a lower form. In cells four times as large, relaxed again in r²SCAN at the lower cutoff and with no new search, 55 formation energies moved by 0.13 eV, and 39 levels by 0.12 (root mean squares; both about 9% of that gap). Those of charged added O, of two holes and of two trapped electrons moved by up to 0.5. One lone hole spread further there. At the same structures, 16 r²SCAN levels differed in VASP by 0.04 eV, and 47 formation energies by 0.08 (root mean squares; 3 and 6% of that gap). From each method's conduction edge, 27 two-electron levels of added O, and of N, F or Cl in an O's place, lay on average 0.60 eV higher in r²SCAN than in the RPA with G₀W₀'s edge, and 0.42 higher in HSE06 (20 and 14% of G₀W₀'s gap). DD-PBE0's and HISS's differed from the RPA's by 2 and 4% of it (root mean squares). No energy or level of this defect in an amorphous film was compared with a measurement, so those and their trends with composition are unchecked. We found no sound measured energy of a peroxide of In, Ga or Zn. In crystals, the enthalpies of making Li₂O₂, SrO₂ and BaO₂ from their metals' oxides and O₂ were compared with measured ones, at 298 K and with r²SCAN's harmonic modes. HSE06's were too high by 0.29 eV for each added O (a root mean square; 49% of their size), which misses our bar of 0.2 eV, DD-PBE0's by 49%, HISS's by 41% and r²SCAN's by 27%. HSE06's changes between metals were off by 17% of the measured changes, within our bar of 50%. In crystalline β-Ga₂O₃ a spin resonance is put down to a hole that traps itself on one O, though that is disputed. r²SCAN's search found none there, which is a miss. HSE06's direct relaxation was added after that, and so doesn't count, but traps one, with its level 0.14 eV (3% of the gap) over the valence edge. HSE06's gap of amorphous InGaZnO₄ is 21% under measured ones, and DD-PBE0's and HISS's are 8 to 9% over."], "members": [{"member": "5.84 g/cm³, cooled at 10 K/ps", "note": "Over 8 of 8 sites, with a standard error of about 0.07.", "HSE06, relaxed": -2.02}, {"member": "5.53 g/cm³, cooled at 10 K/ps", "note": "Over 8 of 8 sites, with a standard error of about 0.07.", "HSE06, relaxed": -2.11}, {"member": "5.24 g/cm³, cooled at 10 K/ps", "note": "Over 8 of 8 sites, with a standard error of about 0.07.", "HSE06, relaxed": -2.26}, {"member": "4.75 g/cm³, cooled at 10 K/ps", "note": "Over 8 of 8 sites, with a standard error of about 0.07.", "HSE06, relaxed": -2.2}]}, {"quantity": "the mean over sites of the level (+2/0) over the valence edge, in eV", "methods_and_checks": ["Plane-wave PAW DFT in our DFT code, in periodic amorphous cells of about 72 metal atoms that a learned potential quenched and r²SCAN relaxed. r²SCAN found the structures, and the hybrids are single points there. DD-PBE0 has 1/ε∞ of exact exchange, and HISS is a double range-separated hybrid. Each site is an O that was chosen for having the largest share of its cell's highest filled level in r²SCAN. \"HSE06, relaxed\" is no single point, but has each structure converged again in HSE06. At each charge DFT relaxed starting structures about the site. Where a first round of those gave a form of the wanted sort, with an even number of electrons, a learned potential proposed more. The lowest form of that sort was taken, which needn't be the lowest in the cell. Where hops were searched, it then settled, step by step, into any lower minimum that it reaches with its charge kept, either over less than 0.2 eV or, if that minimum is no hop away, by a way no higher than its lowest hop. The film wasn't annealed about it. No atom comes or goes, and charge 0 is the perfect film. At +2 two O are bonded, as a peroxide. The first starts lay within about 3.5 Å of the chosen O, and were followed wherever they relaxed to. At +1 one hole is trapped, within 4.2 Å of the chosen O, and may lie on other atoms. A single hole counts as trapped if two atoms have at least 0.45 of its spin in r²SCAN, by Hirshfeld's moments. r²SCAN tends to spread a hole, and to distort the film too little about it. It may find none where a hybrid would, and the hybrids' single points may bind one too weakly. That, or a missed form, would make the correlation energy U too low. So a hole was also relaxed in HSE06 directly, with the metals pushed back from one O near the defect, and the spin set there. It began from r²SCAN's lowest minimum, or from the form with no hole, and r²SCAN's starts may include its result. In \"HSE06, relaxed\", levels and comparisons between sites take the lower of the two forms, unless that hole went over 4.2 Å away. Where it's over 0.1 eV the lower, those comparisons leave out the other methods' values that involve this charge, as a film's means always do. They leave out those values in every method where HSE06's hole didn't stay at the defect, and r²SCAN's lies over 0.2 eV above one that spread or went elsewhere. A formation energy has the Fermi level at the same method's conduction edge and has Kumagai and Oba's correction for a charge's images. A level (q/q′) is the Fermi level at which those charges' lowest forms tie. Unless they say otherwise, levels are counted from the same method's conduction edge in the perfect cell, with its atoms at rest, so a positive one is in the band. The valence edge is that cell's highest filled level, and a level under it means that the holes would rather be in the band. Two charges' forms may lie at different places, and what is calculated from both then includes the energy of that move. A site that has no such form, as one that traps nothing, has no value. Two sites that lead to one form count once. The methods share their sites, so they can agree on a difference that is only the sites' scatter. At 30 sites of ten such defects in three compositions, r²SCAN's search was repeated with up to twice the starts and other random shakes. Of their 55 forms, 51 kept their energy within 0.05 eV. The other four differed by 0.3 to 0.5 eV (20 to 35% of r²SCAN's mean gap), two each way, so a search can miss a lower form. In cells four times as large, relaxed again in r²SCAN at the lower cutoff and with no new search, 55 formation energies moved by 0.13 eV, and 39 levels by 0.12 (root mean squares; both about 9% of that gap). Those of charged added O, of two holes and of two trapped electrons moved by up to 0.5. One lone hole spread further there. At the same structures, 16 r²SCAN levels differed in VASP by 0.04 eV, and 47 formation energies by 0.08 (root mean squares; 3 and 6% of that gap). From each method's conduction edge, 27 two-electron levels of added O, and of N, F or Cl in an O's place, lay on average 0.60 eV higher in r²SCAN than in the RPA with G₀W₀'s edge, and 0.42 higher in HSE06 (20 and 14% of G₀W₀'s gap). DD-PBE0's and HISS's differed from the RPA's by 2 and 4% of it (root mean squares). No energy or level of this defect in an amorphous film was compared with a measurement, so those and their trends with composition are unchecked. We found no sound measured energy of a peroxide of In, Ga or Zn. In crystals, the enthalpies of making Li₂O₂, SrO₂ and BaO₂ from their metals' oxides and O₂ were compared with measured ones, at 298 K and with r²SCAN's harmonic modes. HSE06's were too high by 0.29 eV for each added O (a root mean square; 49% of their size), which misses our bar of 0.2 eV, DD-PBE0's by 49%, HISS's by 41% and r²SCAN's by 27%. HSE06's changes between metals were off by 17% of the measured changes, within our bar of 50%. In crystalline β-Ga₂O₃ a spin resonance is put down to a hole that traps itself on one O, though that is disputed. r²SCAN's search found none there, which is a miss. HSE06's direct relaxation was added after that, and so doesn't count, but traps one, with its level 0.14 eV (3% of the gap) over the valence edge. HSE06's gap of amorphous InGaZnO₄ is 21% under measured ones, and DD-PBE0's and HISS's are 8 to 9% over."], "members": [{"member": "5.84 g/cm³, cooled at 10 K/ps", "note": "Over 8 of 8 sites, with a standard error of about 0.06.", "r²SCAN": -0.13, "HSE06": 0.8, "DD-PBE0": 1.33, "HISS": 1.24, "HSE06, relaxed": 0.83}, {"member": "5.53 g/cm³, cooled at 10 K/ps", "note": "Over 8 of 8 sites, with a standard error of about 0.08.", "r²SCAN": -0.17, "HSE06": 0.77, "DD-PBE0": 1.39, "HISS": 1.18, "HSE06, relaxed": 0.83}, {"member": "5.24 g/cm³, cooled at 10 K/ps", "note": "Over 8 of 8 sites, with a standard error of about 0.06.", "r²SCAN": -0.27, "HSE06": 0.65, "DD-PBE0": 1.35, "HISS": 1.06, "HSE06, relaxed": 0.68}, {"member": "4.75 g/cm³, cooled at 10 K/ps", "note": "Over 7 of 8 sites, with a standard error of about 0.08.", "r²SCAN": -0.25, "HSE06": 0.69, "DD-PBE0": 1.59, "HISS": 1.16, "HSE06, relaxed": 0.72}], "agreement": {"margin": 0.11, "all methods": {"on_each_member's_sign": {"agree": 0, "disagree": 4}, "on_each_pair's_order": {"agree": 0, "disagree": 1, "too_close_to_tell": 5}}, "HSE06 against r²SCAN": {"on_each_member's_sign": {"agree": 0, "disagree": 4}, "on_each_pair's_order": {"agree": 1, "disagree": 0, "too_close_to_tell": 5}, "mean_difference": 0.932, "mean_absolute_difference_as_percent_of_the_mean_size": 454.9, "mean_absolute_difference_in_changes_between_members_as_percent_of_their_mean_size": null}, "DD-PBE0 against r²SCAN": {"on_each_member's_sign": {"agree": 0, "disagree": 4}, "on_each_pair's_order": {"agree": 0, "disagree": 1, "too_close_to_tell": 5}, "mean_difference": 1.62, "mean_absolute_difference_as_percent_of_the_mean_size": 790.2, "mean_absolute_difference_in_changes_between_members_as_percent_of_their_mean_size": null}, "HISS against r²SCAN": {"on_each_member's_sign": {"agree": 0, "disagree": 4}, "on_each_pair's_order": {"agree": 1, "disagree": 0, "too_close_to_tell": 5}, "mean_difference": 1.36, "mean_absolute_difference_as_percent_of_the_mean_size": 665.9, "mean_absolute_difference_in_changes_between_members_as_percent_of_their_mean_size": null}, "HSE06, relaxed against r²SCAN": {"on_each_member's_sign": {"agree": 0, "disagree": 4}, "on_each_pair's_order": {"agree": 1, "disagree": 0, "too_close_to_tell": 5}, "mean_difference": 0.97, "mean_absolute_difference_as_percent_of_the_mean_size": 473.2, "mean_absolute_difference_in_changes_between_members_as_percent_of_their_mean_size": null}}}, {"quantity": "the mean over sites of the level (+2/+1) over the valence edge, in eV", "methods_and_checks": ["Plane-wave PAW DFT in our DFT code, in periodic amorphous cells of about 72 metal atoms that a learned potential quenched and r²SCAN relaxed. r²SCAN found the structures, and the hybrids are single points there. DD-PBE0 has 1/ε∞ of exact exchange, and HISS is a double range-separated hybrid. Each site is an O that was chosen for having the largest share of its cell's highest filled level in r²SCAN. \"HSE06, relaxed\" is no single point, but has each structure converged again in HSE06. At each charge DFT relaxed starting structures about the site. Where a first round of those gave a form of the wanted sort, with an even number of electrons, a learned potential proposed more. The lowest form of that sort was taken, which needn't be the lowest in the cell. Where hops were searched, it then settled, step by step, into any lower minimum that it reaches with its charge kept, either over less than 0.2 eV or, if that minimum is no hop away, by a way no higher than its lowest hop. The film wasn't annealed about it. No atom comes or goes, and charge 0 is the perfect film. At +2 two O are bonded, as a peroxide. The first starts lay within about 3.5 Å of the chosen O, and were followed wherever they relaxed to. At +1 one hole is trapped, within 4.2 Å of the chosen O, and may lie on other atoms. A single hole counts as trapped if two atoms have at least 0.45 of its spin in r²SCAN, by Hirshfeld's moments. r²SCAN tends to spread a hole, and to distort the film too little about it. It may find none where a hybrid would, and the hybrids' single points may bind one too weakly. That, or a missed form, would make the correlation energy U too low. So a hole was also relaxed in HSE06 directly, with the metals pushed back from one O near the defect, and the spin set there. It began from r²SCAN's lowest minimum, or from the form with no hole, and r²SCAN's starts may include its result. In \"HSE06, relaxed\", levels and comparisons between sites take the lower of the two forms, unless that hole went over 4.2 Å away. Where it's over 0.1 eV the lower, those comparisons leave out the other methods' values that involve this charge, as a film's means always do. They leave out those values in every method where HSE06's hole didn't stay at the defect, and r²SCAN's lies over 0.2 eV above one that spread or went elsewhere. A formation energy has the Fermi level at the same method's conduction edge and has Kumagai and Oba's correction for a charge's images. A level (q/q′) is the Fermi level at which those charges' lowest forms tie. Unless they say otherwise, levels are counted from the same method's conduction edge in the perfect cell, with its atoms at rest, so a positive one is in the band. The valence edge is that cell's highest filled level, and a level under it means that the holes would rather be in the band. Two charges' forms may lie at different places, and what is calculated from both then includes the energy of that move. A site that has no such form, as one that traps nothing, has no value. Two sites that lead to one form count once. The methods share their sites, so they can agree on a difference that is only the sites' scatter. At 30 sites of ten such defects in three compositions, r²SCAN's search was repeated with up to twice the starts and other random shakes. Of their 55 forms, 51 kept their energy within 0.05 eV. The other four differed by 0.3 to 0.5 eV (20 to 35% of r²SCAN's mean gap), two each way, so a search can miss a lower form. In cells four times as large, relaxed again in r²SCAN at the lower cutoff and with no new search, 55 formation energies moved by 0.13 eV, and 39 levels by 0.12 (root mean squares; both about 9% of that gap). Those of charged added O, of two holes and of two trapped electrons moved by up to 0.5. One lone hole spread further there. At the same structures, 16 r²SCAN levels differed in VASP by 0.04 eV, and 47 formation energies by 0.08 (root mean squares; 3 and 6% of that gap). From each method's conduction edge, 27 two-electron levels of added O, and of N, F or Cl in an O's place, lay on average 0.60 eV higher in r²SCAN than in the RPA with G₀W₀'s edge, and 0.42 higher in HSE06 (20 and 14% of G₀W₀'s gap). DD-PBE0's and HISS's differed from the RPA's by 2 and 4% of it (root mean squares). No energy or level of this defect in an amorphous film was compared with a measurement, so those and their trends with composition are unchecked. We found no sound measured energy of a peroxide of In, Ga or Zn. In crystals, the enthalpies of making Li₂O₂, SrO₂ and BaO₂ from their metals' oxides and O₂ were compared with measured ones, at 298 K and with r²SCAN's harmonic modes. HSE06's were too high by 0.29 eV for each added O (a root mean square; 49% of their size), which misses our bar of 0.2 eV, DD-PBE0's by 49%, HISS's by 41% and r²SCAN's by 27%. HSE06's changes between metals were off by 17% of the measured changes, within our bar of 50%. In crystalline β-Ga₂O₃ a spin resonance is put down to a hole that traps itself on one O, though that is disputed. r²SCAN's search found none there, which is a miss. HSE06's direct relaxation was added after that, and so doesn't count, but traps one, with its level 0.14 eV (3% of the gap) over the valence edge. HSE06's gap of amorphous InGaZnO₄ is 21% under measured ones, and DD-PBE0's and HISS's are 8 to 9% over."], "members": [{"member": "5.84 g/cm³, cooled at 10 K/ps", "note": "Over 8 of 8 sites, with a standard error of about 0.08.", "HSE06, relaxed": 1.14}, {"member": "5.53 g/cm³, cooled at 10 K/ps", "note": "Over 8 of 8 sites, with a standard error of about 0.19.", "HSE06, relaxed": 1.16}, {"member": "5.24 g/cm³, cooled at 10 K/ps", "note": "Over 8 of 8 sites, with a standard error of about 0.12.", "HSE06, relaxed": 1.05}, {"member": "4.75 g/cm³, cooled at 10 K/ps", "note": "Over 7 of 8 sites, with a standard error of about 0.14.", "HSE06, relaxed": 0.98}]}, {"quantity": "the mean over sites of the level (+1/0) over the valence edge, in eV", "methods_and_checks": ["Plane-wave PAW DFT in our DFT code, in periodic amorphous cells of about 72 metal atoms that a learned potential quenched and r²SCAN relaxed. r²SCAN found the structures, and the hybrids are single points there. DD-PBE0 has 1/ε∞ of exact exchange, and HISS is a double range-separated hybrid. Each site is an O that was chosen for having the largest share of its cell's highest filled level in r²SCAN. \"HSE06, relaxed\" is no single point, but has each structure converged again in HSE06. At each charge DFT relaxed starting structures about the site. Where a first round of those gave a form of the wanted sort, with an even number of electrons, a learned potential proposed more. The lowest form of that sort was taken, which needn't be the lowest in the cell. Where hops were searched, it then settled, step by step, into any lower minimum that it reaches with its charge kept, either over less than 0.2 eV or, if that minimum is no hop away, by a way no higher than its lowest hop. The film wasn't annealed about it. No atom comes or goes, and charge 0 is the perfect film. At +2 two O are bonded, as a peroxide. The first starts lay within about 3.5 Å of the chosen O, and were followed wherever they relaxed to. At +1 one hole is trapped, within 4.2 Å of the chosen O, and may lie on other atoms. A single hole counts as trapped if two atoms have at least 0.45 of its spin in r²SCAN, by Hirshfeld's moments. r²SCAN tends to spread a hole, and to distort the film too little about it. It may find none where a hybrid would, and the hybrids' single points may bind one too weakly. That, or a missed form, would make the correlation energy U too low. So a hole was also relaxed in HSE06 directly, with the metals pushed back from one O near the defect, and the spin set there. It began from r²SCAN's lowest minimum, or from the form with no hole, and r²SCAN's starts may include its result. In \"HSE06, relaxed\", levels and comparisons between sites take the lower of the two forms, unless that hole went over 4.2 Å away. Where it's over 0.1 eV the lower, those comparisons leave out the other methods' values that involve this charge, as a film's means always do. They leave out those values in every method where HSE06's hole didn't stay at the defect, and r²SCAN's lies over 0.2 eV above one that spread or went elsewhere. A formation energy has the Fermi level at the same method's conduction edge and has Kumagai and Oba's correction for a charge's images. A level (q/q′) is the Fermi level at which those charges' lowest forms tie. Unless they say otherwise, levels are counted from the same method's conduction edge in the perfect cell, with its atoms at rest, so a positive one is in the band. The valence edge is that cell's highest filled level, and a level under it means that the holes would rather be in the band. Two charges' forms may lie at different places, and what is calculated from both then includes the energy of that move. A site that has no such form, as one that traps nothing, has no value. Two sites that lead to one form count once. The methods share their sites, so they can agree on a difference that is only the sites' scatter. At 30 sites of ten such defects in three compositions, r²SCAN's search was repeated with up to twice the starts and other random shakes. Of their 55 forms, 51 kept their energy within 0.05 eV. The other four differed by 0.3 to 0.5 eV (20 to 35% of r²SCAN's mean gap), two each way, so a search can miss a lower form. In cells four times as large, relaxed again in r²SCAN at the lower cutoff and with no new search, 55 formation energies moved by 0.13 eV, and 39 levels by 0.12 (root mean squares; both about 9% of that gap). Those of charged added O, of two holes and of two trapped electrons moved by up to 0.5. One lone hole spread further there. At the same structures, 16 r²SCAN levels differed in VASP by 0.04 eV, and 47 formation energies by 0.08 (root mean squares; 3 and 6% of that gap). From each method's conduction edge, 27 two-electron levels of added O, and of N, F or Cl in an O's place, lay on average 0.60 eV higher in r²SCAN than in the RPA with G₀W₀'s edge, and 0.42 higher in HSE06 (20 and 14% of G₀W₀'s gap). DD-PBE0's and HISS's differed from the RPA's by 2 and 4% of it (root mean squares). No energy or level of this defect in an amorphous film was compared with a measurement, so those and their trends with composition are unchecked. We found no sound measured energy of a peroxide of In, Ga or Zn. In crystals, the enthalpies of making Li₂O₂, SrO₂ and BaO₂ from their metals' oxides and O₂ were compared with measured ones, at 298 K and with r²SCAN's harmonic modes. HSE06's were too high by 0.29 eV for each added O (a root mean square; 49% of their size), which misses our bar of 0.2 eV, DD-PBE0's by 49%, HISS's by 41% and r²SCAN's by 27%. HSE06's changes between metals were off by 17% of the measured changes, within our bar of 50%. In crystalline β-Ga₂O₃ a spin resonance is put down to a hole that traps itself on one O, though that is disputed. r²SCAN's search found none there, which is a miss. HSE06's direct relaxation was added after that, and so doesn't count, but traps one, with its level 0.14 eV (3% of the gap) over the valence edge. HSE06's gap of amorphous InGaZnO₄ is 21% under measured ones, and DD-PBE0's and HISS's are 8 to 9% over."], "members": [{"member": "5.84 g/cm³, cooled at 10 K/ps", "note": "Over 8 of 8 sites, with a standard error of about 0.06.", "HSE06, relaxed": 0.52}, {"member": "5.53 g/cm³, cooled at 10 K/ps", "note": "Over 8 of 8 sites, with a standard error of about 0.07.", "HSE06, relaxed": 0.49}, {"member": "5.24 g/cm³, cooled at 10 K/ps", "note": "Over 8 of 8 sites, with a standard error of about 0.06.", "HSE06, relaxed": 0.31}, {"member": "4.75 g/cm³, cooled at 10 K/ps", "note": "Over 8 of 8 sites, with a standard error of about 0.08.", "HSE06, relaxed": 0.46}]}, {"quantity": "the mean over sites of the correlation energy U, which is the second electron's level less the first's, in eV", "methods_and_checks": ["Plane-wave PAW DFT in our DFT code, in periodic amorphous cells of about 72 metal atoms that a learned potential quenched and r²SCAN relaxed. r²SCAN found the structures, and the hybrids are single points there. DD-PBE0 has 1/ε∞ of exact exchange, and HISS is a double range-separated hybrid. Each site is an O that was chosen for having the largest share of its cell's highest filled level in r²SCAN. \"HSE06, relaxed\" is no single point, but has each structure converged again in HSE06. At each charge DFT relaxed starting structures about the site. Where a first round of those gave a form of the wanted sort, with an even number of electrons, a learned potential proposed more. The lowest form of that sort was taken, which needn't be the lowest in the cell. Where hops were searched, it then settled, step by step, into any lower minimum that it reaches with its charge kept, either over less than 0.2 eV or, if that minimum is no hop away, by a way no higher than its lowest hop. The film wasn't annealed about it. No atom comes or goes, and charge 0 is the perfect film. At +2 two O are bonded, as a peroxide. The first starts lay within about 3.5 Å of the chosen O, and were followed wherever they relaxed to. At +1 one hole is trapped, within 4.2 Å of the chosen O, and may lie on other atoms. A single hole counts as trapped if two atoms have at least 0.45 of its spin in r²SCAN, by Hirshfeld's moments. r²SCAN tends to spread a hole, and to distort the film too little about it. It may find none where a hybrid would, and the hybrids' single points may bind one too weakly. That, or a missed form, would make the correlation energy U too low. So a hole was also relaxed in HSE06 directly, with the metals pushed back from one O near the defect, and the spin set there. It began from r²SCAN's lowest minimum, or from the form with no hole, and r²SCAN's starts may include its result. In \"HSE06, relaxed\", levels and comparisons between sites take the lower of the two forms, unless that hole went over 4.2 Å away. Where it's over 0.1 eV the lower, those comparisons leave out the other methods' values that involve this charge, as a film's means always do. They leave out those values in every method where HSE06's hole didn't stay at the defect, and r²SCAN's lies over 0.2 eV above one that spread or went elsewhere. A formation energy has the Fermi level at the same method's conduction edge and has Kumagai and Oba's correction for a charge's images. A level (q/q′) is the Fermi level at which those charges' lowest forms tie. Unless they say otherwise, levels are counted from the same method's conduction edge in the perfect cell, with its atoms at rest, so a positive one is in the band. The valence edge is that cell's highest filled level, and a level under it means that the holes would rather be in the band. Two charges' forms may lie at different places, and what is calculated from both then includes the energy of that move. A site that has no such form, as one that traps nothing, has no value. Two sites that lead to one form count once. The methods share their sites, so they can agree on a difference that is only the sites' scatter. At 30 sites of ten such defects in three compositions, r²SCAN's search was repeated with up to twice the starts and other random shakes. Of their 55 forms, 51 kept their energy within 0.05 eV. The other four differed by 0.3 to 0.5 eV (20 to 35% of r²SCAN's mean gap), two each way, so a search can miss a lower form. In cells four times as large, relaxed again in r²SCAN at the lower cutoff and with no new search, 55 formation energies moved by 0.13 eV, and 39 levels by 0.12 (root mean squares; both about 9% of that gap). Those of charged added O, of two holes and of two trapped electrons moved by up to 0.5. One lone hole spread further there. At the same structures, 16 r²SCAN levels differed in VASP by 0.04 eV, and 47 formation energies by 0.08 (root mean squares; 3 and 6% of that gap). From each method's conduction edge, 27 two-electron levels of added O, and of N, F or Cl in an O's place, lay on average 0.60 eV higher in r²SCAN than in the RPA with G₀W₀'s edge, and 0.42 higher in HSE06 (20 and 14% of G₀W₀'s gap). DD-PBE0's and HISS's differed from the RPA's by 2 and 4% of it (root mean squares). No energy or level of this defect in an amorphous film was compared with a measurement, so those and their trends with composition are unchecked. We found no sound measured energy of a peroxide of In, Ga or Zn. In crystals, the enthalpies of making Li₂O₂, SrO₂ and BaO₂ from their metals' oxides and O₂ were compared with measured ones, at 298 K and with r²SCAN's harmonic modes. HSE06's were too high by 0.29 eV for each added O (a root mean square; 49% of their size), which misses our bar of 0.2 eV, DD-PBE0's by 49%, HISS's by 41% and r²SCAN's by 27%. HSE06's changes between metals were off by 17% of the measured changes, within our bar of 50%. In crystalline β-Ga₂O₃ a spin resonance is put down to a hole that traps itself on one O, though that is disputed. r²SCAN's search found none there, which is a miss. HSE06's direct relaxation was added after that, and so doesn't count, but traps one, with its level 0.14 eV (3% of the gap) over the valence edge. HSE06's gap of amorphous InGaZnO₄ is 21% under measured ones, and DD-PBE0's and HISS's are 8 to 9% over."], "members": [{"member": "5.84 g/cm³, cooled at 10 K/ps", "note": "Over 8 of 8 sites, with a standard error of about 0.07.", "HSE06, relaxed": -0.62}, {"member": "5.53 g/cm³, cooled at 10 K/ps", "note": "Over 8 of 8 sites, with a standard error of about 0.24.", "HSE06, relaxed": -0.68}, {"member": "5.24 g/cm³, cooled at 10 K/ps", "note": "Over 8 of 8 sites, with a standard error of about 0.15.", "HSE06, relaxed": -0.74}, {"member": "4.75 g/cm³, cooled at 10 K/ps", "note": "Over 7 of 8 sites, with a standard error of about 0.19.", "HSE06, relaxed": -0.53}]}, {"quantity": "the mean over sites of the formation energy at charge +2, in eV", "methods_and_checks": ["Plane-wave PAW DFT in our DFT code, in periodic amorphous cells of about 72 metal atoms that a learned potential quenched and r²SCAN relaxed. r²SCAN found the structures, and the hybrids are single points there. DD-PBE0 has 1/ε∞ of exact exchange, and HISS is a double range-separated hybrid. Each site is an O that was chosen for having the largest share of its cell's highest filled level in r²SCAN. \"HSE06, relaxed\" is no single point, but has each structure converged again in HSE06. At each charge DFT relaxed starting structures about the site. Where a first round of those gave a form of the wanted sort, with an even number of electrons, a learned potential proposed more. The lowest form of that sort was taken, which needn't be the lowest in the cell. Where hops were searched, it then settled, step by step, into any lower minimum that it reaches with its charge kept, either over less than 0.2 eV or, if that minimum is no hop away, by a way no higher than its lowest hop. The film wasn't annealed about it. No atom comes or goes, and charge 0 is the perfect film. At +2 two O are bonded, as a peroxide. The first starts lay within about 3.5 Å of the chosen O, and were followed wherever they relaxed to. At +1 one hole is trapped, within 4.2 Å of the chosen O, and may lie on other atoms. A single hole counts as trapped if two atoms have at least 0.45 of its spin in r²SCAN, by Hirshfeld's moments. r²SCAN tends to spread a hole, and to distort the film too little about it. It may find none where a hybrid would, and the hybrids' single points may bind one too weakly. That, or a missed form, would make the correlation energy U too low. So a hole was also relaxed in HSE06 directly, with the metals pushed back from one O near the defect, and the spin set there. It began from r²SCAN's lowest minimum, or from the form with no hole, and r²SCAN's starts may include its result. In \"HSE06, relaxed\", levels and comparisons between sites take the lower of the two forms, unless that hole went over 4.2 Å away. Where it's over 0.1 eV the lower, those comparisons leave out the other methods' values that involve this charge, as a film's means always do. They leave out those values in every method where HSE06's hole didn't stay at the defect, and r²SCAN's lies over 0.2 eV above one that spread or went elsewhere. A formation energy has the Fermi level at the same method's conduction edge and has Kumagai and Oba's correction for a charge's images. A level (q/q′) is the Fermi level at which those charges' lowest forms tie. Unless they say otherwise, levels are counted from the same method's conduction edge in the perfect cell, with its atoms at rest, so a positive one is in the band. The valence edge is that cell's highest filled level, and a level under it means that the holes would rather be in the band. Two charges' forms may lie at different places, and what is calculated from both then includes the energy of that move. A site that has no such form, as one that traps nothing, has no value. Two sites that lead to one form count once. The methods share their sites, so they can agree on a difference that is only the sites' scatter. At 30 sites of ten such defects in three compositions, r²SCAN's search was repeated with up to twice the starts and other random shakes. Of their 55 forms, 51 kept their energy within 0.05 eV. The other four differed by 0.3 to 0.5 eV (20 to 35% of r²SCAN's mean gap), two each way, so a search can miss a lower form. In cells four times as large, relaxed again in r²SCAN at the lower cutoff and with no new search, 55 formation energies moved by 0.13 eV, and 39 levels by 0.12 (root mean squares; both about 9% of that gap). Those of charged added O, of two holes and of two trapped electrons moved by up to 0.5. One lone hole spread further there. At the same structures, 16 r²SCAN levels differed in VASP by 0.04 eV, and 47 formation energies by 0.08 (root mean squares; 3 and 6% of that gap). From each method's conduction edge, 27 two-electron levels of added O, and of N, F or Cl in an O's place, lay on average 0.60 eV higher in r²SCAN than in the RPA with G₀W₀'s edge, and 0.42 higher in HSE06 (20 and 14% of G₀W₀'s gap). DD-PBE0's and HISS's differed from the RPA's by 2 and 4% of it (root mean squares). No energy or level of this defect in an amorphous film was compared with a measurement, so those and their trends with composition are unchecked. We found no sound measured energy of a peroxide of In, Ga or Zn. In crystals, the enthalpies of making Li₂O₂, SrO₂ and BaO₂ from their metals' oxides and O₂ were compared with measured ones, at 298 K and with r²SCAN's harmonic modes. HSE06's were too high by 0.29 eV for each added O (a root mean square; 49% of their size), which misses our bar of 0.2 eV, DD-PBE0's by 49%, HISS's by 41% and r²SCAN's by 27%. HSE06's changes between metals were off by 17% of the measured changes, within our bar of 50%. In crystalline β-Ga₂O₃ a spin resonance is put down to a hole that traps itself on one O, though that is disputed. r²SCAN's search found none there, which is a miss. HSE06's direct relaxation was added after that, and so doesn't count, but traps one, with its level 0.14 eV (3% of the gap) over the valence edge. HSE06's gap of amorphous InGaZnO₄ is 21% under measured ones, and DD-PBE0's and HISS's are 8 to 9% over."], "members": [{"member": "5.84 g/cm³, cooled at 10 K/ps", "note": "Over 8 of 8 sites, with a standard error of about 0.12.", "r²SCAN": 3.0, "HSE06": 3.37, "DD-PBE0": 4.2, "HISS": 4.3, "HSE06, relaxed": 3.42}, {"member": "5.53 g/cm³, cooled at 10 K/ps", "note": "Over 8 of 8 sites, with a standard error of about 0.17.", "r²SCAN": 3.09, "HSE06": 3.5, "DD-PBE0": 4.48, "HISS": 4.47, "HSE06, relaxed": 3.55}, {"member": "5.24 g/cm³, cooled at 10 K/ps", "note": "Over 8 of 8 sites, with a standard error of about 0.15.", "r²SCAN": 3.3, "HSE06": 3.72, "DD-PBE0": 4.82, "HISS": 4.65, "HSE06, relaxed": 3.78}, {"member": "4.75 g/cm³, cooled at 10 K/ps", "note": "Over 7 of 8 sites, with a standard error of about 0.09.", "r²SCAN": 3.48, "HSE06": 3.84, "DD-PBE0": 5.12, "HISS": 4.63, "HSE06, relaxed": 3.89}], "agreement": {"margin": 0.24, "all methods": {"on_each_member's_sign": {"agree": 4, "disagree": 0}, "on_each_pair's_order": {"agree": 2, "disagree": 0, "too_close_to_tell": 4}}, "HSE06 against r²SCAN": {"on_each_member's_sign": {"agree": 4, "disagree": 0}, "on_each_pair's_order": {"agree": 3, "disagree": 0, "too_close_to_tell": 3}, "mean_difference": 0.39, "mean_absolute_difference_as_percent_of_the_mean_size": 12.1, "mean_absolute_difference_in_changes_between_members_as_percent_of_their_mean_size": 13.3}, "DD-PBE0 against r²SCAN": {"on_each_member's_sign": {"agree": 4, "disagree": 0}, "on_each_pair's_order": {"agree": 3, "disagree": 0, "too_close_to_tell": 3}, "mean_difference": 1.44, "mean_absolute_difference_as_percent_of_the_mean_size": 44.7, "mean_absolute_difference_in_changes_between_members_as_percent_of_their_mean_size": 87.9}, "HISS against r²SCAN": {"on_each_member's_sign": {"agree": 4, "disagree": 0}, "on_each_pair's_order": {"agree": 2, "disagree": 0, "too_close_to_tell": 4}, "mean_difference": 1.29, "mean_absolute_difference_as_percent_of_the_mean_size": 40.2, "mean_absolute_difference_in_changes_between_members_as_percent_of_their_mean_size": 44.8}, "HSE06, relaxed against r²SCAN": {"on_each_member's_sign": {"agree": 4, "disagree": 0}, "on_each_pair's_order": {"agree": 3, "disagree": 0, "too_close_to_tell": 3}, "mean_difference": 0.443, "mean_absolute_difference_as_percent_of_the_mean_size": 13.8, "mean_absolute_difference_in_changes_between_members_as_percent_of_their_mean_size": 15.2}}}, {"quantity": "the mean over sites of the formation energy at charge +1, in eV", "methods_and_checks": ["Plane-wave PAW DFT in our DFT code, in periodic amorphous cells of about 72 metal atoms that a learned potential quenched and r²SCAN relaxed. r²SCAN found the structures, and the hybrids are single points there. DD-PBE0 has 1/ε∞ of exact exchange, and HISS is a double range-separated hybrid. Each site is an O that was chosen for having the largest share of its cell's highest filled level in r²SCAN. \"HSE06, relaxed\" is no single point, but has each structure converged again in HSE06. At each charge DFT relaxed starting structures about the site. Where a first round of those gave a form of the wanted sort, with an even number of electrons, a learned potential proposed more. The lowest form of that sort was taken, which needn't be the lowest in the cell. Where hops were searched, it then settled, step by step, into any lower minimum that it reaches with its charge kept, either over less than 0.2 eV or, if that minimum is no hop away, by a way no higher than its lowest hop. The film wasn't annealed about it. No atom comes or goes, and charge 0 is the perfect film. At +2 two O are bonded, as a peroxide. The first starts lay within about 3.5 Å of the chosen O, and were followed wherever they relaxed to. At +1 one hole is trapped, within 4.2 Å of the chosen O, and may lie on other atoms. A single hole counts as trapped if two atoms have at least 0.45 of its spin in r²SCAN, by Hirshfeld's moments. r²SCAN tends to spread a hole, and to distort the film too little about it. It may find none where a hybrid would, and the hybrids' single points may bind one too weakly. That, or a missed form, would make the correlation energy U too low. So a hole was also relaxed in HSE06 directly, with the metals pushed back from one O near the defect, and the spin set there. It began from r²SCAN's lowest minimum, or from the form with no hole, and r²SCAN's starts may include its result. In \"HSE06, relaxed\", levels and comparisons between sites take the lower of the two forms, unless that hole went over 4.2 Å away. Where it's over 0.1 eV the lower, those comparisons leave out the other methods' values that involve this charge, as a film's means always do. They leave out those values in every method where HSE06's hole didn't stay at the defect, and r²SCAN's lies over 0.2 eV above one that spread or went elsewhere. A formation energy has the Fermi level at the same method's conduction edge and has Kumagai and Oba's correction for a charge's images. A level (q/q′) is the Fermi level at which those charges' lowest forms tie. Unless they say otherwise, levels are counted from the same method's conduction edge in the perfect cell, with its atoms at rest, so a positive one is in the band. The valence edge is that cell's highest filled level, and a level under it means that the holes would rather be in the band. Two charges' forms may lie at different places, and what is calculated from both then includes the energy of that move. A site that has no such form, as one that traps nothing, has no value. Two sites that lead to one form count once. The methods share their sites, so they can agree on a difference that is only the sites' scatter. At 30 sites of ten such defects in three compositions, r²SCAN's search was repeated with up to twice the starts and other random shakes. Of their 55 forms, 51 kept their energy within 0.05 eV. The other four differed by 0.3 to 0.5 eV (20 to 35% of r²SCAN's mean gap), two each way, so a search can miss a lower form. In cells four times as large, relaxed again in r²SCAN at the lower cutoff and with no new search, 55 formation energies moved by 0.13 eV, and 39 levels by 0.12 (root mean squares; both about 9% of that gap). Those of charged added O, of two holes and of two trapped electrons moved by up to 0.5. One lone hole spread further there. At the same structures, 16 r²SCAN levels differed in VASP by 0.04 eV, and 47 formation energies by 0.08 (root mean squares; 3 and 6% of that gap). From each method's conduction edge, 27 two-electron levels of added O, and of N, F or Cl in an O's place, lay on average 0.60 eV higher in r²SCAN than in the RPA with G₀W₀'s edge, and 0.42 higher in HSE06 (20 and 14% of G₀W₀'s gap). DD-PBE0's and HISS's differed from the RPA's by 2 and 4% of it (root mean squares). No energy or level of this defect in an amorphous film was compared with a measurement, so those and their trends with composition are unchecked. We found no sound measured energy of a peroxide of In, Ga or Zn. In crystals, the enthalpies of making Li₂O₂, SrO₂ and BaO₂ from their metals' oxides and O₂ were compared with measured ones, at 298 K and with r²SCAN's harmonic modes. HSE06's were too high by 0.29 eV for each added O (a root mean square; 49% of their size), which misses our bar of 0.2 eV, DD-PBE0's by 49%, HISS's by 41% and r²SCAN's by 27%. HSE06's changes between metals were off by 17% of the measured changes, within our bar of 50%. In crystalline β-Ga₂O₃ a spin resonance is put down to a hole that traps itself on one O, though that is disputed. r²SCAN's search found none there, which is a miss. HSE06's direct relaxation was added after that, and so doesn't count, but traps one, with its level 0.14 eV (3% of the gap) over the valence edge. HSE06's gap of amorphous InGaZnO₄ is 21% under measured ones, and DD-PBE0's and HISS's are 8 to 9% over."], "members": [{"member": "5.84 g/cm³, cooled at 10 K/ps", "note": "Over 8 of 8 sites, with a standard error of about 0.07.", "HSE06, relaxed": 2.02}, {"member": "5.53 g/cm³, cooled at 10 K/ps", "note": "Over 8 of 8 sites, with a standard error of about 0.07.", "HSE06, relaxed": 2.11}, {"member": "5.24 g/cm³, cooled at 10 K/ps", "note": "Over 8 of 8 sites, with a standard error of about 0.07.", "HSE06, relaxed": 2.26}, {"member": "4.75 g/cm³, cooled at 10 K/ps", "note": "Over 8 of 8 sites, with a standard error of about 0.07.", "HSE06, relaxed": 2.2}]}]}